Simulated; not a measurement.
{"subject": "MgZnO₂ with Cl on 6.25% of the O sites (2.6×10²¹ cm⁻³)", "series": ["Dopants on 6.25% of the O sites of MgZnO₂ (2.6×10²¹ cm⁻³)", "Cl on O in MgZnO₂"], "host": {"name": "MgZnO₂", "space_group": "Pmc2_1", "conventional_vectors_ang": {"a": [-3.265, 0.0, 0.0], "b": [0.0, 5.614, 0.0], "c": [0.0, 0.0, -5.153]}, "about": "Its lattice was relaxed beforehand in our DFT code, with r²SCAN. It's an ordered model of an alloy whose real crystals are usually disordered.", "conduction_edge_at": "Γ", "valence_edge_at": "Γ"}, "cell": {"about": "One neutral dopant in a periodic cell with the undoped lattice, so the dopants form an ordered array, all of them substitutional, with no pairs, clusters or compensating defects. It doesn't show whether so much can be dissolved, or how much of it would be active in a real sample. In particular, one neutral dopant can't form a negative DX centre by taking another's electron.", "formula": "Mg8Zn8O15Cl", "nearest_dopants_apart_ang": 7.6, "vectors_ang": [[0.0, -5.614, 5.153], [0.0, 5.614, 5.153], [-6.529, 0.0, -5.153]]}, "structure": {"method": "r²SCAN in VASP 6.6.1 (our patched build), on a k-mesh of 4×4×4, shifted off Γ, with our own optimiser. PBEsol first relaxed 12 starts with no symmetry in a cell of 64 atoms: the dopant on each of the 2 distinct sites, and on the best one or two, with its neighbours moved out or in, with a bond broken in either of two ways, and shaken. r²SCAN then relaxed the lowest few there, each with the symmetry that it nearly had, and the best once more with no symmetry and a bond stretched. The lowest, and up to three others that might be lower at this concentration, were then relaxed in this cell. A form with less symmetry is taken only if it's lower by about 0.03 eV. In r²SCAN, a dopant whose valence differs from the replaced atom's began with a moment, and unless one is given lost it, or was lower without it. A hybrid's own relaxation, which wasn't run, might trap a carrier that this leaves free.", "site": "O 2a, beside 2 Mg and 2 Zn", "point_group": "m", "keeps_the_site's_symmetry": true, "dopant's_move_ang": 0.12, "bonds_ang": ["Zn 2.377", "Zn 2.377", "Mg 2.385", "Mg 2.489"], "the_replaced_atom's_bonds_ang": ["Mg 1.967", "Mg 1.973", "Zn 1.983", "Zn 1.983"], "atoms_near_the_dopant_ang": ["Cl 0.000 0.000 0.000", "Zn 1.907 1.083 -0.916", "Zn -1.907 1.083 -0.916", "Mg 0.000 -2.203 -0.915", "Mg 0.000 -0.009 2.489", "O 1.677 0.935 2.538", "O -1.677 0.935 2.538", "O 0.000 -1.937 2.583", "O -3.233 -0.048 -0.098", "O 3.233 -0.048 -0.098", "O 1.637 -2.803 -0.135", "O -1.637 -2.803 -0.135", "O 1.698 2.816 -0.126", "O -1.698 2.816 -0.126", "O 1.634 0.891 -2.820", "O -1.634 0.891 -2.820", "O 0.000 -1.890 -2.822", "Mg 0.000 -0.014 -3.400", "Mg 0.000 3.603 -0.611", "Zn 1.608 -2.781 1.844", "Zn -1.608 -2.781 1.844", "Mg 3.224 -0.013 1.845", "Mg -3.224 -0.013 1.845", "Zn 1.695 2.768 1.845", "Zn -1.695 2.768 1.845"], "other_forms": [{"energy_over_it_eV": 0.21, "site": "O 2b, beside 2 Mg and 2 Zn", "point_group": "m", "keeps_the_site's_symmetry": true, "dopant's_move_ang": 0.08, "bonds_ang": ["Mg 2.351", "Mg 2.351", "Zn 2.380", "Zn 2.435"]}], "notes": ["Another site or form lies close, and the other methods might prefer it."]}, "lattice_strain": {"method": "r²SCAN in VASP 6.6.1 (our patched build): the doped cell's stress, less the undoped cell's and corrected for the plane waves' cutoff and the forces left on its atoms, over the host's stiffness. This is the strain that would free the cell, to first order, averaged over the dopant's orientations. It includes the free carriers' own effect. The bands below are at the undoped lattice, and the gap's further change is the undoped host's under this strain, in r²SCAN.", "known_error": "Against measured lattices, for 17 dopants in Si, Ge, diamond, GaAs, GaSb and two oxides, the median error in the strain over the dopants' density was 0.25 Å³, or 9%, with every sign right, which passed our check. In those oxides, Nb's in SrTiO₃ was 1% too large, and Sn's in In₂O₃ 37% too small. It has no layered host.", "mean_linear_strain_percent": 1.559, "by_axis_percent": {"along a": 1.484, "along b": 1.774, "along c": 1.419}, "linear_strain_over_the_dopants'_density_ang3": 5.89, "gap's_further_change_eV": -0.149}, "bands": {"method": "Each method is a self-consistent run in VASP 6.6.1 (our patched build) on the structure above, with a Gaussian smearing of 0.08 eV and no spin–orbit coupling. Our own script unfolds its orbitals by projecting them on the host's Bloch states. A doped cell's band edge is where most of the weight of the host's edge state has gone, so the dopant's own states may lie in the gap beyond it. Where the dopant splits degenerate states, an edge or valley is the mean of those that fold onto one k-point of the cell. Changes are from the same cell with no dopant, and an edge's own shift is against the mean potential at the cores of the host's atoms beyond the dopant's neighbours. A share on an atom is that of the weight within all the atoms' spheres. Carriers count as free where over half of their orbital (or 35%, if that gives a whole number of them) lies on the host's few states nearest the edge, or nearly all on its nearest dozen, and the edge itself holds some. Two filled orbitals that share one such state evenly count as one. The plane waves reach 430 eV, with the PAW files Cl_GW, Mg_GW, O_GW and Zn_GW. The undoped host's Fermi surface for that many carriers comes from fine k-meshes of its primitive cell, in the same method, at 0 K, and gives the rigid bands' values. The unfolded band's shift and slope at one pair of k-points then give the values with the dopant, and those with the same carriers in a uniform background in its place. Those points lie away from the array's Bragg planes, on HSE06's surface for the nearest of 0.5, 1, 2 or 3 carriers in the cell. An ordered array also slows an orbital just by mixing in the host's states that it folds nearby, as a random alloy wouldn't. So the slope is divided by that which the same mixture of up to 14 of the nearest would have in the rigid bands. The Fermi level and the edges keep the array's repulsion between those states, except among nearly level ones, whose mean is taken. The optical mass is ne²/ε₀ωp², with ωp unscreened, so a measured plasma edge lies lower by about √ε∞. It has no enhancement by phonons. None of these functionals has the carriers' dynamical screening, which narrows a real doped crystal's gap, and only the hybrid has part of their exchange. The absorption edge is the lowest vertical transition that the carriers don't block, whether or not it's allowed, with no excitons or band tails. The band that holds no carriers is taken to shift as its edge does. The array folds host states near the conduction edge onto each other, and the dopant's self-consistent potential mixes them. The scattering potential is the root-mean-square matrix element between those that first become nearly level, about 1.88 eV from the edge and 0.96 Å⁻¹ apart, times the cell's volume. Where a second band is nearly level at the same wavevector, the mean includes the element with it too, which may be zero by symmetry. In the Born approximation the rate of scattering between them goes as its square. It isn't a mobility, and says nothing of scattering between other states. It's left out where the dopant mixes them strongly with further levels.", "known_error": "The masses missed our check against measured plasma energies: for 10 pairs of host and dopant, HSE06's median error was 32%, and the meta-GGAs' 19 to 34%. In HSE06, Mo in In₂O₃ got no mass, and counts as a miss. P in Ge was within 1%, Sn in In₂O₃ about 10% too light, C in GaAs 45% too heavy, and Nb in SrTiO₃ 65% too light. Two labs' masses for Al in ZnO themselves differ by a factor of 1.8. The rise of the absorption edge, or of the Fermi level over the valence edge, missed our check: for 10 donors in oxides and GaN, HSE06's was always above the measured one, by a median of 0.24 eV, or 82%, and the meta-GGAs' by 0.23 to 0.29 eV. It had the right order in 39 of the 41 pairs of one lab's samples that differ by over 0.05 eV. The gap's narrowing by carriers missed our check: for Si in β-Ga₂O₃ and Zn in GaAs, HSE06 gave only about 12% of that inferred from measurements, and the meta-GGAs about 5%. In our tests on F in ZnO and Al in Si, a cutoff of 620 eV with finer grids moved the meta-GGAs' change of gap, Fermi level and mass by at most 1%. For Al in 54 atoms of Si, a finer k-mesh moved HSE06's by 3%, 1% and under 1%. The array's shape matters. For 147 dopants in two shapes of cell, scaled to one concentration, r²SCAN's change of gap differed by a median of 0.012 eV (28% of it), and for one in ten by over 0.04 eV, or more than its own size. Between two shapes of cell, for 120 donors and acceptors in r²SCAN, the dopant's effect on the Fermi level differed by a median of 0.006 eV (2% of its depth), and for one in ten by over 0.04 eV (9%). Its effect on the mass differed by under 4% of the mass for nine in ten.", "HSE06, a screened hybrid": {"k_mesh": "3×3×3, through Γ", "spin": "It was run without spin.", "outcome": "Each dopant gives 1 free electron to the host's conduction band, or 2.6×10²¹ cm⁻³.", "undoped_gap_eV": 3.845, "gap_change_eV": -0.086, "conduction_edge": {"shift_eV": -0.215, "weight_kept_percent": 97, "on_the_dopant_percent": 3.2}, "valence_edge": {"shift_eV": -0.13, "weight_kept_percent": 90, "on_the_dopant_percent": 1.5, "split_between": [{"shift_eV": -0.472, "weight_percent": 12}, {"shift_eV": -0.075, "weight_percent": 77}]}, "free_electrons": {"with_the_dopant": {"fermi_level_above_the_conduction_edge_eV": 1.657, "fermi_level_above_the_valence_edge_eV": 5.416, "absorption_edge's_rise_eV": 1.592, "optical_mass_in_electron_masses": 0.55, "unscreened_plasma_energy_eV": 2.58}, "undoped_in_a_uniform_background": {"gap_change_eV": -0.304, "fermi_level_above_the_conduction_edge_eV": 1.692, "absorption_edge's_rise_eV": 1.409, "optical_mass_in_electron_masses": 0.547, "unscreened_plasma_energy_eV": 2.58}, "undoped_with_rigid_bands": {"fermi_level_above_the_conduction_edge_eV": 1.589, "absorption_edge's_rise_eV": 1.609, "optical_mass_in_electron_masses": 0.575, "optical_mass_by_axis": {"along a": 0.566, "along b": 0.584, "along c": 0.574}, "unscreened_plasma_energy_eV": 2.52, "states_at_the_fermi_level_per_eV_cm3": 3.3e+21}}, "band_at_the_fermi_surface": {"slope_over_the_undoped_band's": 1.04, "with_only_the_seven_nearest_put_down_to_the_array": 1.04, "with_the_array's_own_slowing": 1.02, "weight_kept_percent": 95, "on_the_dopant_percent": 3.2, "mostly_in_its_shell": "p", "on_the_replaced_atom_when_undoped_percent": 3.6}, "scattering_potential_for_electrons_eV_ang3": 30.0}, "r²SCAN, a meta-GGA": {"k_mesh": "6×6×6, shifted off Γ", "spin": "It was run without spin.", "outcome": "Each dopant gives 1 free electron to the host's conduction band, or 2.6×10²¹ cm⁻³.", "undoped_gap_eV": 2.657, "gap_change_eV": 0.15, "conduction_edge": {"shift_eV": 0.032, "weight_kept_percent": 96, "on_the_dopant_percent": 3.1}, "valence_edge": {"shift_eV": -0.119, "weight_kept_percent": 88, "on_the_dopant_percent": 1.0, "split_between": [{"shift_eV": -0.466, "weight_percent": 12}, {"shift_eV": -0.066, "weight_percent": 76}]}, "free_electrons": {"with_the_dopant": {"fermi_level_above_the_conduction_edge_eV": 1.536, "fermi_level_above_the_valence_edge_eV": 4.344, "absorption_edge's_rise_eV": 1.703, "optical_mass_in_electron_masses": 0.603, "unscreened_plasma_energy_eV": 2.46}, "undoped_in_a_uniform_background": {"gap_change_eV": -0.062, "fermi_level_above_the_conduction_edge_eV": 1.576, "absorption_edge's_rise_eV": 1.53, "optical_mass_in_electron_masses": 0.599, "unscreened_plasma_energy_eV": 2.47}, "undoped_with_rigid_bands": {"fermi_level_above_the_conduction_edge_eV": 1.563, "absorption_edge's_rise_eV": 1.579, "optical_mass_in_electron_masses": 0.601, "optical_mass_by_axis": {"along a": 0.591, "along b": 0.612, "along c": 0.599}, "unscreened_plasma_energy_eV": 2.47, "states_at_the_fermi_level_per_eV_cm3": 3.4e+21}, "rigid_bands'_change_with_spin_orbit_coupling": {"fermi_level's_depth_eV": -0.001, "optical_mass_percent": 0}}, "band_at_the_fermi_surface": {"slope_over_the_undoped_band's": 1.0, "with_only_the_seven_nearest_put_down_to_the_array": 0.99, "with_the_array's_own_slowing": 0.97, "weight_kept_percent": 95, "on_the_dopant_percent": 3.1, "mostly_in_its_shell": "p", "on_the_replaced_atom_when_undoped_percent": 3.6}, "scattering_potential_for_electrons_eV_ang3": 25.0}, "TASK, a meta-GGA made for band gaps": {"k_mesh": "6×6×6, shifted off Γ", "spin": "It was run without spin.", "outcome": "Each dopant gives 1 free electron to the host's conduction band, or 2.6×10²¹ cm⁻³.", "undoped_gap_eV": 3.776, "gap_change_eV": 0.032, "conduction_edge": {"shift_eV": -0.087, "weight_kept_percent": 96, "on_the_dopant_percent": 3.0}, "valence_edge": {"shift_eV": -0.119, "weight_kept_percent": 87, "on_the_dopant_percent": 0.8, "split_between": [{"shift_eV": -0.49, "weight_percent": 11}, {"shift_eV": -0.064, "weight_percent": 76}]}, "free_electrons": {"with_the_dopant": {"fermi_level_above_the_conduction_edge_eV": 1.463, "fermi_level_above_the_valence_edge_eV": 5.27, "absorption_edge's_rise_eV": 1.508, "optical_mass_in_electron_masses": 0.599, "unscreened_plasma_energy_eV": 2.47}, "undoped_in_a_uniform_background": {"gap_change_eV": -0.184, "fermi_level_above_the_conduction_edge_eV": 1.511, "absorption_edge's_rise_eV": 1.34, "optical_mass_in_electron_masses": 0.593, "unscreened_plasma_energy_eV": 2.48}, "undoped_with_rigid_bands": {"fermi_level_above_the_conduction_edge_eV": 1.484, "absorption_edge's_rise_eV": 1.498, "optical_mass_in_electron_masses": 0.599, "optical_mass_by_axis": {"along a": 0.585, "along b": 0.621, "along c": 0.593}, "unscreened_plasma_energy_eV": 2.47, "states_at_the_fermi_level_per_eV_cm3": 3.4e+21}}, "band_at_the_fermi_surface": {"slope_over_the_undoped_band's": 1.0, "with_only_the_seven_nearest_put_down_to_the_array": 0.99, "with_the_array's_own_slowing": 0.97, "weight_kept_percent": 94, "on_the_dopant_percent": 2.8, "mostly_in_its_shell": "p", "on_the_replaced_atom_when_undoped_percent": 3.5}, "scattering_potential_for_electrons_eV_ang3": 26.0}, "LAK, a meta-GGA made for gaps and bonding": {"k_mesh": "6×6×6, shifted off Γ", "spin": "It was run without spin.", "outcome": "Each dopant gives 1 free electron to the host's conduction band, or 2.6×10²¹ cm⁻³.", "undoped_gap_eV": 2.852, "gap_change_eV": 0.184, "conduction_edge": {"shift_eV": 0.062, "weight_kept_percent": 96, "on_the_dopant_percent": 3.0}, "valence_edge": {"shift_eV": -0.122, "weight_kept_percent": 87, "on_the_dopant_percent": 0.9, "split_between": [{"shift_eV": -0.465, "weight_percent": 13}, {"shift_eV": -0.064, "weight_percent": 75}]}, "free_electrons": {"with_the_dopant": {"fermi_level_above_the_conduction_edge_eV": 1.522, "fermi_level_above_the_valence_edge_eV": 4.559, "absorption_edge's_rise_eV": 1.72, "optical_mass_in_electron_masses": 0.598, "unscreened_plasma_energy_eV": 2.47}, "undoped_in_a_uniform_background": {"gap_change_eV": -0.029, "fermi_level_above_the_conduction_edge_eV": 1.561, "absorption_edge's_rise_eV": 1.545, "optical_mass_in_electron_masses": 0.595, "unscreened_plasma_energy_eV": 2.48}, "undoped_with_rigid_bands": {"fermi_level_above_the_conduction_edge_eV": 1.553, "absorption_edge's_rise_eV": 1.566, "optical_mass_in_electron_masses": 0.596, "optical_mass_by_axis": {"along a": 0.587, "along b": 0.606, "along c": 0.595}, "unscreened_plasma_energy_eV": 2.47, "states_at_the_fermi_level_per_eV_cm3": 3.4e+21}}, "band_at_the_fermi_surface": {"slope_over_the_undoped_band's": 1.0, "with_only_the_seven_nearest_put_down_to_the_array": 0.99, "with_the_array's_own_slowing": 0.97, "weight_kept_percent": 95, "on_the_dopant_percent": 3.0, "mostly_in_its_shell": "p", "on_the_replaced_atom_when_undoped_percent": 3.5}, "scattering_potential_for_electrons_eV_ang3": 26.0}, "agreement": "The methods agree on the number of free carriers. At the undoped lattice the gap narrows in HSE06, and widens in r²SCAN, TASK and LAK. Against the rigid bands', the optical mass changes by no more than 8% in HSE06, r²SCAN, TASK and LAK."}, "run_times": ["PBEsol relaxation of a doped cell in VASP, 12 runs (64 atoms): 343 to 1,222 s each on 8 vCPUs (AMD EPYC, Intel Xeon).", "r²SCAN relaxation of a doped cell in VASP, 3 runs (64 atoms): 1,236 to 2,141 s each on 32 vCPUs (AMD EPYC, Intel Xeon).", "r²SCAN relaxation of a doped cell in VASP, 2 runs (32 atoms): 832 to 908 s each on 16 vCPUs (AMD EPYC).", "r²SCAN bands of the doped cell in VASP (32 atoms): 343 s on 32 vCPUs (AMD EPYC).", "r²SCAN stress of the doped cell in VASP (32 atoms): 809 s on 32 vCPUs (AMD EPYC).", "r²SCAN stress of the undoped cell in VASP (32 atoms): 444 s on 32 vCPUs (AMD EPYC).", "r²SCAN bands of the undoped cell in VASP (32 atoms): 404 s on 32 vCPUs (AMD EPYC).", "r²SCAN bands of the undoped cell with carriers in a uniform background in VASP (32 atoms): 374 s on 32 vCPUs (Intel Xeon).", "TASK bands of the doped cell in VASP (32 atoms): 485 s on 32 vCPUs (AMD EPYC).", "TASK bands of the undoped cell in VASP (32 atoms): 360 s on 32 vCPUs (AMD EPYC).", "TASK bands of the undoped cell with carriers in a uniform background in VASP (32 atoms): 343 s on 32 vCPUs (AMD EPYC).", "LAK bands of the doped cell in VASP (32 atoms): 406 s on 32 vCPUs (Intel Xeon).", "LAK bands of the undoped cell in VASP (32 atoms): 574 s on 32 vCPUs (Intel Xeon).", "LAK bands of the undoped cell with carriers in a uniform background in VASP (32 atoms): 384 s on 32 vCPUs (AMD EPYC).", "HSE06 bands of the doped cell in VASP (32 atoms): 2,125 s on 32 vCPUs (AMD EPYC).", "HSE06 bands of the undoped cell in VASP (32 atoms): 1,768 s on 32 vCPUs (Intel Xeon).", "HSE06 bands of the undoped cell with carriers in a uniform background in VASP (32 atoms): 2,366 s on 32 vCPUs (AMD EPYC)."]}